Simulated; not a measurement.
{"formula": "Rb3U4O12", "space_group": "R-3m", "property": "orbital make-up of the electronic states", "method": {"name": "r²SCAN+U (U = 1 eV on uranium), with Löwdin's projections of the states", "program": "dft", "known_error": "We haven't tested it with a U on an f shell, and without a U another choice of orbitals often changes a share by 10 to 60% of itself, and typically moves a centre by 0.1 eV, or by 0.3 for an early metal's d and 0.7 for a metal's p."}, "notes": ["The DFT code projects the states on free atoms' orbitals, made orthogonal by Löwdin's method, and our own script averages over energy, so counts and shares are approximate.", "A shell's centre is the mean energy of the middle 80% of its filled states, over all its element's atoms, and its marks are the means around their 10% and 90% points. Its count includes its share of the bonds, so a formally empty shell has one too.", "What a shell has below the lowest energy that is counted, as in the 2s bands of N, O and F, is left out, so its count can be short.", "Energies are from the valence-band top, and states are counted down to −12 eV, or −17 for Rb 4p. A shell may have gaps between its marks, so its centre is a mean and needn't be a level. Weight in a distant band can pull a mark far out, and the centre too.", "The U lowers the filled states of the shell that it acts on and raises the empty ones, so these figures depend on its size.", "In reality the 5f states of U are much changed by spin–orbit coupling and by correlation, which are left out, so their figures are only a rough guide.", "The shares of the highest filled and the lowest empty state are means over any states that are degenerate with them. Those within 0.3 eV can differ, since a flatter band nearby can outweigh that state.", "The rest of the states lies in shells that aren't named, such as most elements' outer s, or in no orbital, as between the atoms. Most metals' empty p shells aren't projected on, so their neighbours' counts and shares take in part of that weight.", "The d shell of U is wide enough to take in part of the neighbours' states, so its weight in the filled states can be too high.", "These states are calculated without spin–orbit coupling, which would split Rb 4p.", "The remaining notes are on the crystal's structure and ground state.", "The ground state's moments on uranium are the spins alone, without the orbital moments that spin–orbit coupling brings. The real moments on uranium, and their order, may be quite different, or they may vanish.", "In our tests on UO₂, CeO₂ and CeF₃, the gap in r²SCAN+U was about 1 to 3 eV too narrow (against the measured gaps in Chen and Kaltsoyannis, J. Phys. Chem. C 126, 11426, 2022; Lukens et al., Chemical Science, 2023; and Itoh et al., Journal of Luminescence, 2009).", "With spin–orbit coupling a gap in r²SCAN+U is usually too narrow, so it needn't be nearer the real one than the gap without.", "r²SCAN+U can choose the wrong magnetic order, or give one to a crystal that really has none.", "With a U, an order of the f orbitals can distort a crystal far more than it really does."], "caution": "The crystal's structure or ground state is in some doubt; see the notes after the results.", "structure": {"cell": {"a": 12.139, "c": 7.452}, "sites": [["Rb", "9d", 0.5, 0, 0.5], ["U", "3a", 0, 0, 0], ["U", "9e", 0.5, 0, 0], ["O", "18g", 0.2543, 0, 0.5], ["O", "18h", 0.0824, 0.9176, 0.1572]], "relaxed_in": "r²SCAN+U (U = 1 eV on uranium)", "starting_structure": "a calculated one from the Alexandria database"}, "values": {"filled_shells": {"Rb 4p": {"electrons_per_atom": 5.9, "centre_eV": -9.5, "lower_mark_eV": -9.6, "upper_mark_eV": -8.9}, "U 6d": {"electrons_per_atom": 1.6, "centre_eV": -3.62, "lower_mark_eV": -5.7, "upper_mark_eV": -2.5}, "U 5f": {"electrons_per_atom": 2.5, "centre_eV": -1.74, "lower_mark_eV": -3.3, "upper_mark_eV": 0.0}, "O 2p": {"electrons_per_atom": 4.6, "centre_eV": -2.61, "lower_mark_eV": -4.2, "upper_mark_eV": -1.4}}, "shares_within_0.3_eV_of_the_valence_band_top_percent": {"U 5f": 99, "the rest": 1}, "shares_within_0.3_eV_of_the_conduction_band_bottom_percent": {"U 5f": 99, "the rest": 1}, "shares_of_the_highest_filled_state_percent": {"U 5f": 99, "the rest": 1}, "shares_of_the_lowest_empty_state_percent": {"U 5f": 99}}, "ground_state": {"method": "r²SCAN+U", "program": "dft", "energy_above_hull_meV_per_atom": 24, "magnetic_order": "antiferromagnetic"}, "notes_on_the_results": {"notes": ["The highest energy at which Rb 4p holds most of the states is −9.36 eV, and the next band begins 4.15 eV above that.", "The remaining notes are on the crystal's structure and ground state.", "The crystal's relaxation began in space group Im-3m with 19 atoms in the primitive cell, and didn't keep that symmetry.", "The electrons with a U may settle in several states, and this is the lowest that a search found in this cell.", "The ground state's band edges weren't searched for again with spin–orbit coupling, so its gap with that may be too wide."]}, "run_times": {"this_property": ["r²SCAN+U single point with density of states (38 atoms, 3×3×3 k-mesh, 7×7×7 k-mesh for the density of states, spin-polarised): 2.2 min on 16 vCPUs (AMD EPYC)."]}}